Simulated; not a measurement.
{"formula": "Ag2Au3S3", "space_group": "C2", "property": "optical response and colour of a metal", "method": {"name": "r²SCAN+rVV10", "program": "dft", "known_error": "In our tests on 21 metals, its reflectance near 633 nm missed the measured one by 4 percentage points in the median, but by 19 to 28 in copper, TiN and AuAl₂, and in an earlier test by 38 in VN."}, "notes": ["The spectrum is that of independent particles, without local fields or spin–orbit coupling. The free electrons' damping isn't calculated, but taken as 0.1 eV. The transitions between bands are smeared by 0.1 eV, and their lifetimes, which would smooth peaks and dips, are left out.", "A reflectance is a flat surface's at normal incidence, and the colour is that of its mirror reflection in daylight. They and ε are means over polarisations. The film is free-standing and has that mean ε, and the sunlight is AM1.5G. The sphere is far smaller than the wavelength, and a value for a range is a mean over photon energy. The dip is the lowest clear local minimum from 390 to 750 nm, and its place is only rough.", "The lowest plasmon is taken as the first energy at which ε₁ rises through zero with an ε₂ under 2, or under 5 if that zero is sharp. The strongest peak of energy loss can lie far higher. Over 8 eV ε₁ often grazes zero, so the plasmon can be many eV wide, and another zero could have counted. Its energy hasn't been tested against measurement."], "caution": "The crystal's structure or ground state is in some doubt; see the notes after the results.", "structure": {"cell": {"a": 9.759, "b": 7.425, "c": 4.895, "beta": 81.28}, "sites": [["Ag", "4c", 0.1882, 0, 0.6306], ["Au", "2a", 0, 0.232, 0], ["Au", "4c", 0.1358, 0.7026, 0.1004], ["S", "2b", 0, 0.7986, 0.5], ["S", "4c", 0.1791, 0.227, 0.2565]], "relaxed_in": "r²SCAN+rVV10", "starting_structure": "a calculated one from the Alexandria database"}, "values": {"unscreened_plasma_energy_of_free_electrons_eV": 2.11, "least_unscreened_plasma_energy_over_polarisations_eV": 1.34, "polarisation_of_plasmon_and_onset": "in the direction in which the crystal conducts best", "lowest_plasmon_eV": 11.13, "interband_onset_eV": null, "reflectance_percent": {"450 nm": 33, "550 nm": 25, "633 nm": 24, "650 nm": 24}, "permittivity_at_633_nm": {"ε1": 7.7, "ε2": 3.1}, "dip_in_reflectance": {"wavelength_nm": 700, "reflectance_percent": 22}, "interband_ε2": {"0.5 eV": 11, "0.75 eV": 3.7, "1 eV": 4.2, "1.25 eV": 4.5, "1.5 eV": 3.8, "2 eV": 3.2, "3 eV": 7.0, "5 eV": 7.4}, "colour_CIELAB": {"L*": 58, "a*": 1, "b*": -9, "C*": 9}, "sunlight_absorbed_by_an_opaque_piece_percent": 72, "daylight_through_a_10_nm_film_percent": 66, "width_of_hyperbolic_range_eV": 0.13, "absorption_of_a_small_sphere_in_water_um2_per_um3": {"400 to 700 nm": 6.3, "700 to 1350 nm": 6.3}, "mean_interband_ε2_from_800_to_2500_nm": 4.6}, "ground_state": {"method": "r²SCAN+rVV10", "program": "dft", "energy_above_hull_meV_per_atom": 123, "magnetic_order": "none"}, "notes_on_the_results": {"notes": ["The free electrons' plasma energy is 2.11 eV (2.9 at 37° from c, 1.8 along b and 1.3 at 46° from a). The plasmon is given for light polarised in the direction in which the crystal conducts best. That polarisation's ε₁ first rises through zero at 0.99 eV, but with an ε₂ of 5.3 that is too damped to count as a plasmon. The lowest zero that is sharp, or has little loss, is the plasmon at 11.13 eV.", "Up to 8 eV, the mean ε₂ of the transitions between bands has local peaks of 4.9 at 1.2 eV and 12 at 4.0 eV. For light polarised in the direction in which the crystal conducts best, the ε₂ of the transitions between bands is already over 1 at 0.3 eV, the lowest energy that is looked at, so no onset is given. A clear window, in which it stays under 1 just above the plasmon, is looked for only where the plasmon lies under 5 eV.", "At 633 nm, depending on the polarisation, the reflectance runs from 21 to 27%, a contrast of 5 points by the unrounded values.", "Between 0.5 and 5 eV, a small sphere of it in water absorbs with its most prominent peak at 0.65 eV, where its cross-section for each volume is 7.5 μm² per μm³ and ε is −2.3 + 3.8i for the polarisation that absorbs most. By 5 eV that cross-section has risen further, to 52. The sphere's plasmon needs ε₁ near −3.5 and a small ε₂.", "From 0.63 eV to 0.76 eV the crystal is hyperbolic: ε₁ is negative for one polarisation and positive for another, and in both larger in size than ε₂. The loss matters least at 0.65 eV, where ε is −15 + 12i at 38° from a and 5.3 + 4.1i at 46° from c. Its lower end is set by the positive ε₁, and just beyond it ε is 4.5 + 4.7i at 46° from c. Its upper end is set by the negative ε₁, and just beyond it ε is −7.9 + 8.1i at 38° from a.", "r²SCAN+rVV10 puts the filled d bands of Ag and Au too high, so any transitions from them begin too low, in a true metal by some tenths of an eV.", "The remaining notes are on the crystal's structure and ground state.", "The crystal's relaxation moved far from the starting structure."]}, "run_times": {"this_property": ["r²SCAN+rVV10 single point with independent-particle optics (8 atoms, 405 k-points, 107 bands, k·p interpolation between the k-points): 50 s on 16 vCPUs (AMD EPYC)."]}}